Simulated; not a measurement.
{"formula": "NbRu3", "space_group": "I4/mmm", "property": "Bader charges", "method": {"name": "r²SCAN, with Bader's analysis of the density", "program": "our DFT code", "known_error": "In our tests on over 100 crystals, our DFT code's and VASP's mean charges of an element differed by 0.01 e in the median, and by about 0.3 e at most, in perchlorates, where our DFT code's match a calculation with all the electrons."}, "notes": ["A Bader charge is not an oxidation state: in a salt it's usually smaller, and in an alloy it also counts how the atoms share the space.", "Our own script averages the atoms' charges, and gives any maximum of the density on a bond between two like atoms of a non-metal or metalloid to those atoms.", "Electrons between the atoms, as in an electride, count as an atom's unless the density has a maximum there."], "caution": "The crystal's structure or ground state is in some doubt; see the notes after the results.", "values": {"mean_charges_e": {"Nb": 1.29, "Ru": -0.43}, "mean_basin_volumes_Å3": {"Nb": 12.1, "Ru": 15.4}}, "structure": {"cell": {"a": 3.859, "c": 7.821}, "sites": [["Nb", "2a", 0, 0, 0], ["Ru", "2b", 0, 0, 0.5], ["Ru", "4d", 0, 0.5, 0.25]], "relaxed_in": "r²SCAN", "starting_structure": "a calculated one from the Alexandria database"}, "ground_state": {"method": "r²SCAN", "program": "our DFT code", "energy_above_hull_meV_per_atom": 107, "magnetic_order": "none"}, "notes_on_the_results": {"notes": ["The remaining notes are on the crystal's structure and ground state.", "Another structure of this formula, one from our own calculations in space group C2/m, lies 101 meV per atom below the crystal."]}, "run_times": {"this_property": ["Our DFT code, r²SCAN single point with Bader charges (4 atoms, 3,456 k-points): 22 s on 4 vCPUs (Intel Xeon)."]}}